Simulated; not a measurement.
{"formula": "CeNi2Al3", "space_group": "P6/mmm", "property": "sound speeds, the Debye temperature, and rough estimates of the thermal conductivity", "method": {"name": "Christoffel's equation for sound, starting from the crystal as relaxed in PBE+D3", "program": "dft", "run_in": "PBE+D3", "by_quantity": ["Debye temperature, longitudinal speed of sound, transverse speed of sound: PBE+D3, from the elastic constants"], "in_general": "The elastic constants, from strained cells in the ground state's own method, give the speeds and the Debye temperature. Cahill's model gives the conductivity of a glass, and Slack's formula a rough one for the crystal, with no scattering calculated and the anharmonicity guessed from Poisson's ratio. In our test on 51 measured crystals, with r²SCAN's elastic constants, Slack's was typically off by a factor of 2.6, either way. The ground state's own program gives the stresses. Our own scripts fit the elastic constants to them, and apply the published formulas."}, "values": {"longitudinal_sound_speed_of_a_polycrystal_in_km/s": 6.16, "shear_sound_speed_of_a_polycrystal_in_km/s": 3.64, "Debye_mean_of_the_sound_speeds_in_km/s": 4.03, "highest_sound_speed_in_any_direction_in_km/s": 6.38, "lowest_sound_speed_in_any_direction_in_km/s": 3.49, "acoustic_impedance_of_a_polycrystal_in_MRayl": 36.6, "Debye_temperature_from_the_elastic_constants_in_K": 478, "least_lattice_thermal_conductivity_at_300_K_by_Cahill's_model_in_W/(m_K)": 1.03, "lattice_thermal_conductivity_at_300_K_by_Slack's_formula_in_W/(m_K)": null}, "structure": {"cell": {"a": 5.223, "c": 4.002}, "sites": [["Ce", "1a", 0, 0, 0], ["Ni", "2c", "1/3", "2/3", 0], ["Al", "3g", 0.5, 0, 0.5]], "relaxed_in": "PBE+D3", "starting_structure": "a calculated one from the Materials Project"}, "notes_on_the_results": {"notes": ["Sound, from the elastic constants by the DFT code's PBE+D3: in a polycrystal 6.16 km/s lengthwise and 3.64 in shear, from a bulk modulus of 121 GPa, a shear modulus of 78.7 GPa and a density of 5.94 g/cm³. Its acoustic impedance is 36.6 MRayl.", "The three waves' speeds in km/s are 5.92, 3.87 and 3.49 along a; 6.32, 3.87 and 3.87 along c. Over all directions they range from 3.49 to 6.38.", "Debye temperature: 478 K, from a mean speed of 4.03 km/s, which is over the single crystal's directions and weights the slowest waves most.", "Cahill's model gives 1.03 W/(m K) at 300 K for the conductivity that its lattice would have as a glass, which is roughly the least that it could have.", "In PBE+D3 it is a metal, whose electrons carry and scatter heat, so Slack's estimate is left out."]}, "run_times": {"this_calculation": ["PBE+D3 relaxation in a fixed cell for the elastic constants, 4 runs (6 atoms, 2,873 k-points): from 3 s (1 step) to 29 s (3 steps) on 16 vCPUs (AMD EPYC), summing to 57 s."]}}